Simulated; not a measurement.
{"series": "HfO2 with 2 X on cation sites and 2 anion vacancies, in a cell of 32 formula units, as a (001) film at 0% strain", "what_changes": "the element X", "about": "These values are gathered from the members' own records, and the series may have further members that aren't given here. A pair of members is compared in the methods that have both. The methods disagree on it if two put it in opposite orders, each by more than any stated margin, and it's otherwise too close to tell if one is within that margin. Signs are counted likewise. A percentage is null where the mean size is within the margin. Agreement between methods doesn't show that they're right.", "quantities": [{"quantity": "the monoclinic (P2₁/c) phase's energy over that of the polar phase in the film's named orientation, in meV per formula unit", "methods_and_checks": ["DFT, from structures that the learned potential PET-MAD proposed. Each semilocal functional has its own relaxations, and any other method is a single point on those of r²SCAN+rVV10. A film is a bulk cell, strained from its own composition's stress-free polar phase. This phase takes its lowest orientation on that plane in r²SCAN+rVV10, while the polar one that it's set against isn't turned. The other methods mostly keep that orientation, which needn't be their lowest. The nearest checks against measurements follow, for r²SCAN+rVV10. The tetragonal phase's energy over the monoclinic's at 0 K, against the heats of that change in hot HfO2 and ZrO2: 28% too high on 2 values (mark 30%); the change is 98% off. This missed our marks. Whether the dopants with which one lab found a high remanent polarisation (Y, La, Sr, Ba, Nd, Sm and Er) favour polar over monoclinic HfO2, at 6.25%, more than those with a low one (Al, Ga, In, Mg, Co and Ni): 42 of 42 pairs go the right way. This met our marks. The order within either group wasn't tested. Which way HfO2's phases move with more Y, Sr, Ba, Mg or Ce, against experiment: 5 of 6 go the right way. This met our marks. The wrong one is Mg's."], "members": [{"member": "Sr", "r²SCAN": -9.1, "PBEsol": -11.5, "LDA": -0.1, "HSE06": -16.3}, {"member": "Mg", "r²SCAN": -53.2, "PBEsol": -53.3, "LDA": -44.1, "HSE06": -58.6}, {"member": "Ca", "r²SCAN": -30.9, "PBEsol": -32.9, "LDA": -23.1, "HSE06": -37.4}, {"member": "Ba", "r²SCAN": 12.7, "PBEsol": 9.9, "LDA": 23.7, "HSE06": 2.6}]}, {"quantity": "the tetragonal (P4₂/nmc) phase's energy over that of the polar phase in the film's named orientation, in meV per formula unit", "methods_and_checks": ["DFT, from structures that the learned potential PET-MAD proposed. Each semilocal functional has its own relaxations, and any other method is a single point on those of r²SCAN+rVV10. A film is a bulk cell, strained from its own composition's stress-free polar phase. This phase takes its lowest orientation on that plane in r²SCAN+rVV10, while the polar one that it's set against isn't turned. The other methods mostly keep that orientation, which needn't be their lowest. The nearest checks against measurements follow, for r²SCAN+rVV10. The tetragonal phase's energy over the monoclinic's at 0 K, against the heats of that change in hot HfO2 and ZrO2: 28% too high on 2 values (mark 30%); the change is 98% off. This missed our marks. Whether the dopants with which one lab found a high remanent polarisation (Y, La, Sr, Ba, Nd, Sm and Er) favour polar over monoclinic HfO2, at 6.25%, more than those with a low one (Al, Ga, In, Mg, Co and Ni): 42 of 42 pairs go the right way. This met our marks. The order within either group wasn't tested. Which way HfO2's phases move with more Y, Sr, Ba, Mg or Ce, against experiment: 5 of 6 go the right way. This met our marks. The wrong one is Mg's."], "members": [{"member": "Sr", "note": "Its own record lists a doubt. The cell that is listed as tetragonal is so only on average. It has distorted with the cell's own period, and only 36% of the Hf and Zr that could have eight bonds keep them. An undistorted tetragonal phase would lie higher.", "PBEsol": -1.2, "LDA": -5.3, "HSE06": -3.3}, {"member": "Mg", "note": "Its own record lists a doubt. The cell that is listed as tetragonal is so only on average. It has distorted with the cell's own period, and only 53% of the Hf and Zr that could have eight bonds keep them. An undistorted tetragonal phase would lie higher.", "r²SCAN": 23.5, "PBEsol": 18.8, "LDA": 13.1, "HSE06": 19.1}, {"member": "Ca", "note": "Its own record lists a doubt. The cell that is listed as tetragonal is so only on average. It has distorted with the cell's own period, and only 31% of the Hf and Zr that could have eight bonds keep them. An undistorted tetragonal phase would lie higher.", "r²SCAN": 4.7, "PBEsol": 1.7, "LDA": -3.1, "HSE06": -0.2}, {"member": "Ba", "note": "Its own record lists a doubt. The cell that is listed as tetragonal is so only on average. It has distorted with the cell's own period, and only 31% of the Hf and Zr that could have eight bonds keep them. An undistorted tetragonal phase would lie higher.", "r²SCAN": 21.0, "PBEsol": 15.2, "LDA": 13.9, "HSE06": 14.9}]}, {"quantity": "the best-oriented polar phase's energy over that of the polar phase in the film's named orientation, in meV per formula unit", "methods_and_checks": ["DFT, from structures that the learned potential PET-MAD proposed. Each semilocal functional has its own relaxations, and any other method is a single point on those of r²SCAN+rVV10. A film is a bulk cell, strained from its own composition's stress-free polar phase. This phase takes its lowest orientation on that plane in r²SCAN+rVV10, while the polar one that it's set against isn't turned. The other methods mostly keep that orientation, which needn't be their lowest. The nearest checks against measurements follow, for r²SCAN+rVV10. The tetragonal phase's energy over the monoclinic's at 0 K, against the heats of that change in hot HfO2 and ZrO2: 28% too high on 2 values (mark 30%); the change is 98% off. This missed our marks. Whether the dopants with which one lab found a high remanent polarisation (Y, La, Sr, Ba, Nd, Sm and Er) favour polar over monoclinic HfO2, at 6.25%, more than those with a low one (Al, Ga, In, Mg, Co and Ni): 42 of 42 pairs go the right way. This met our marks. The order within either group wasn't tested. Which way HfO2's phases move with more Y, Sr, Ba, Mg or Ce, against experiment: 5 of 6 go the right way. This met our marks. The wrong one is Mg's."], "members": [{"member": "Sr", "r²SCAN+rVV10": 0.0, "r²SCAN": 0.0, "PBEsol": 0.0, "LDA": 0.0, "HSE06": 0.0}, {"member": "Mg", "r²SCAN+rVV10": 0.0, "r²SCAN": 0.0, "PBEsol": 0.0, "LDA": 0.0, "HSE06": 0.0}, {"member": "Ca", "r²SCAN+rVV10": 0.0, "r²SCAN": 0.0, "PBEsol": 0.0, "LDA": 0.0, "HSE06": 0.0}, {"member": "Ba", "r²SCAN+rVV10": 0.0, "r²SCAN": 0.0, "PBEsol": 0.0, "LDA": 0.0, "HSE06": 0.0}], "agreement": {"all methods": {"on_each_member's_sign": {"agree": 0, "disagree": 0, "too_close_to_tell": 4}, "on_each_pair's_order": {"agree": 0, "disagree": 0, "too_close_to_tell": 6}}, "r²SCAN against r²SCAN+rVV10": {"on_each_member's_sign": {"agree": 0, "disagree": 0, "too_close_to_tell": 4}, "on_each_pair's_order": {"agree": 0, "disagree": 0, "too_close_to_tell": 6}, "mean_difference": 0.0, "mean_absolute_difference_as_percent_of_the_mean_size": null, "mean_absolute_difference_in_changes_between_members_as_percent_of_their_mean_size": null}, "PBEsol against r²SCAN+rVV10": {"on_each_member's_sign": {"agree": 0, "disagree": 0, "too_close_to_tell": 4}, "on_each_pair's_order": {"agree": 0, "disagree": 0, "too_close_to_tell": 6}, "mean_difference": 0.0, "mean_absolute_difference_as_percent_of_the_mean_size": null, "mean_absolute_difference_in_changes_between_members_as_percent_of_their_mean_size": null}, "LDA against r²SCAN+rVV10": {"on_each_member's_sign": {"agree": 0, "disagree": 0, "too_close_to_tell": 4}, "on_each_pair's_order": {"agree": 0, "disagree": 0, "too_close_to_tell": 6}, "mean_difference": 0.0, "mean_absolute_difference_as_percent_of_the_mean_size": null, "mean_absolute_difference_in_changes_between_members_as_percent_of_their_mean_size": null}, "HSE06 against r²SCAN+rVV10": {"on_each_member's_sign": {"agree": 0, "disagree": 0, "too_close_to_tell": 4}, "on_each_pair's_order": {"agree": 0, "disagree": 0, "too_close_to_tell": 6}, "mean_difference": 0.0, "mean_absolute_difference_as_percent_of_the_mean_size": null, "mean_absolute_difference_in_changes_between_members_as_percent_of_their_mean_size": null}}}, {"quantity": "the polar phase's gap, in eV", "methods_and_checks": ["DFT, from structures that the learned potential PET-MAD proposed. Each semilocal functional has its own relaxations, and any other method is a single point on those of r²SCAN+rVV10. A film is a bulk cell, strained from its own composition's stress-free polar phase. The gap counts a defect's level. The nearest checks against measurements follow. The HSE06 gap, against a film of Hf0.5Zr0.5O2: 6% too high on 1 value (mark 10%). This met our marks."], "members": [{"member": "Sr", "r²SCAN+rVV10": 4.08, "r²SCAN": 4.14, "PBEsol": 3.6, "LDA": 3.55, "HSE06": 5.19}, {"member": "Mg", "r²SCAN+rVV10": 4.32, "r²SCAN": 4.38, "PBEsol": 3.85, "LDA": 3.84, "HSE06": 5.46}, {"member": "Ca", "r²SCAN+rVV10": 4.0, "r²SCAN": 4.09, "PBEsol": 3.6, "LDA": 3.55, "HSE06": 5.15}, {"member": "Ba", "r²SCAN+rVV10": 4.37, "r²SCAN": 4.41, "PBEsol": 3.81, "LDA": 3.78, "HSE06": 5.44}], "agreement": {"margin": 0.03, "all methods": {"on_each_member's_sign": {"agree": 4, "disagree": 0}, "on_each_pair's_order": {"agree": 4, "disagree": 1, "too_close_to_tell": 1}}, "r²SCAN against r²SCAN+rVV10": {"on_each_member's_sign": {"agree": 4, "disagree": 0}, "on_each_pair's_order": {"agree": 5, "disagree": 0, "too_close_to_tell": 1}, "mean_difference": 0.0625, "mean_absolute_difference_in_changes_between_members_as_percent_of_their_mean_size": 11.1}, "PBEsol against r²SCAN+rVV10": {"on_each_member's_sign": {"agree": 4, "disagree": 0}, "on_each_pair's_order": {"agree": 4, "disagree": 1, "too_close_to_tell": 1}, "mean_difference": -0.478, "mean_absolute_difference_as_percent_of_the_mean_size": 11.4, "mean_absolute_difference_in_changes_between_members_as_percent_of_their_mean_size": 36.3}, "LDA against r²SCAN+rVV10": {"on_each_member's_sign": {"agree": 4, "disagree": 0}, "on_each_pair's_order": {"agree": 4, "disagree": 1, "too_close_to_tell": 1}, "mean_difference": -0.513, "mean_absolute_difference_as_percent_of_the_mean_size": 12.2, "mean_absolute_difference_in_changes_between_members_as_percent_of_their_mean_size": 34.8}, "HSE06 against r²SCAN+rVV10": {"on_each_member's_sign": {"agree": 4, "disagree": 0}, "on_each_pair's_order": {"agree": 5, "disagree": 0, "too_close_to_tell": 1}, "mean_difference": 1.12, "mean_absolute_difference_as_percent_of_the_mean_size": 26.7, "mean_absolute_difference_in_changes_between_members_as_percent_of_their_mean_size": 20.0}}}, {"quantity": "the barrier to uniform reversal by the tetragonal structure, in meV per formula unit", "methods_and_checks": ["DFT, from structures that the learned potential PET-MAD proposed. Each semilocal functional has its own relaxations, and any other method is a single point on those of r²SCAN+rVV10. A film is a bulk cell, strained from its own composition's stress-free polar phase. A barrier is its top over the starting state, so it leaves out the larger climb from any lower structure on the way. Barriers have no measured values. The nearest checks against measurements follow, for r²SCAN+rVV10. The steepest slope of a uniform reversal's energy against its polarisation, on the route where it's least, against the coercive fields along c of (111) HfO2 films with Ce, Y or Zr: 7.7 times as large on 5 values (mark 50%). This missed our marks. Films switch by nuclei and moving walls."], "members": [{"member": "Sr", "r²SCAN+rVV10": 74.2, "r²SCAN": 71.9, "PBEsol": 66.3, "LDA": 65.6, "HSE06": 66.5}, {"member": "Mg", "r²SCAN+rVV10": 50.4, "r²SCAN": 51.0, "PBEsol": 47.2, "LDA": 45.3, "HSE06": 47.0}, {"member": "Ca", "r²SCAN+rVV10": 60.6, "r²SCAN": 59.1, "PBEsol": 56.0, "LDA": 56.6, "HSE06": 55.1}, {"member": "Ba", "note": "No value, as the reversed state relaxed to a structure nearer to the tetragonal phase."}], "agreement": {"all methods": {"on_each_member's_sign": {"agree": 3, "disagree": 0}, "on_each_pair's_order": {"agree": 3, "disagree": 0}}, "r²SCAN against r²SCAN+rVV10": {"on_each_member's_sign": {"agree": 3, "disagree": 0}, "on_each_pair's_order": {"agree": 3, "disagree": 0}, "mean_difference": -1.07, "mean_absolute_difference_as_percent_of_the_mean_size": 2.4, "mean_absolute_difference_in_changes_between_members_as_percent_of_their_mean_size": 12.2}, "PBEsol against r²SCAN+rVV10": {"on_each_member's_sign": {"agree": 3, "disagree": 0}, "on_each_pair's_order": {"agree": 3, "disagree": 0}, "mean_difference": -5.23, "mean_absolute_difference_as_percent_of_the_mean_size": 8.5, "mean_absolute_difference_in_changes_between_members_as_percent_of_their_mean_size": 19.7}, "LDA against r²SCAN+rVV10": {"on_each_member's_sign": {"agree": 3, "disagree": 0}, "on_each_pair's_order": {"agree": 3, "disagree": 0}, "mean_difference": -5.9, "mean_absolute_difference_as_percent_of_the_mean_size": 9.6, "mean_absolute_difference_in_changes_between_members_as_percent_of_their_mean_size": 19.3}, "HSE06 against r²SCAN+rVV10": {"on_each_member's_sign": {"agree": 3, "disagree": 0}, "on_each_pair's_order": {"agree": 3, "disagree": 0}, "mean_difference": -5.53, "mean_absolute_difference_as_percent_of_the_mean_size": 9.0, "mean_absolute_difference_in_changes_between_members_as_percent_of_their_mean_size": 18.1}}}, {"quantity": "the barrier to uniform reversal across the cation planes, in meV per formula unit", "methods_and_checks": ["DFT, from structures that the learned potential PET-MAD proposed. Each semilocal functional has its own relaxations, and any other method is a single point on those of r²SCAN+rVV10. A film is a bulk cell, strained from its own composition's stress-free polar phase. A barrier is its top over the starting state, so it leaves out the larger climb from any lower structure on the way. Barriers have no measured values. The nearest checks against measurements follow, for r²SCAN+rVV10. The steepest slope of a uniform reversal's energy against its polarisation, on the route where it's least, against the coercive fields along c of (111) HfO2 films with Ce, Y or Zr: 7.7 times as large on 5 values (mark 50%). This missed our marks. Films switch by nuclei and moving walls."], "members": [{"member": "Sr", "r²SCAN+rVV10": 145.5, "r²SCAN": 154.6, "PBEsol": 145.1, "LDA": 144.5, "HSE06": 167.0}, {"member": "Mg", "r²SCAN+rVV10": 171.1, "r²SCAN": 180.0, "PBEsol": 168.3, "LDA": 167.7, "HSE06": 193.4}, {"member": "Ca", "r²SCAN+rVV10": 156.8, "r²SCAN": 165.9, "PBEsol": 156.1, "LDA": 156.2, "HSE06": 179.9}, {"member": "Ba", "r²SCAN+rVV10": 141.4, "r²SCAN": 150.1, "PBEsol": 140.0, "LDA": 139.4, "HSE06": 160.8}], "agreement": {"all methods": {"on_each_member's_sign": {"agree": 4, "disagree": 0}, "on_each_pair's_order": {"agree": 6, "disagree": 0}}, "r²SCAN against r²SCAN+rVV10": {"on_each_member's_sign": {"agree": 4, "disagree": 0}, "on_each_pair's_order": {"agree": 6, "disagree": 0}, "mean_difference": 8.95, "mean_absolute_difference_as_percent_of_the_mean_size": 5.8, "mean_absolute_difference_in_changes_between_members_as_percent_of_their_mean_size": 1.4}, "PBEsol against r²SCAN+rVV10": {"on_each_member's_sign": {"agree": 4, "disagree": 0}, "on_each_pair's_order": {"agree": 6, "disagree": 0}, "mean_difference": -1.33, "mean_absolute_difference_as_percent_of_the_mean_size": 0.9, "mean_absolute_difference_in_changes_between_members_as_percent_of_their_mean_size": 7.9}, "LDA against r²SCAN+rVV10": {"on_each_member's_sign": {"agree": 4, "disagree": 0}, "on_each_pair's_order": {"agree": 6, "disagree": 0}, "mean_difference": -1.75, "mean_absolute_difference_as_percent_of_the_mean_size": 1.1, "mean_absolute_difference_in_changes_between_members_as_percent_of_their_mean_size": 9.4}, "HSE06 against r²SCAN+rVV10": {"on_each_member's_sign": {"agree": 4, "disagree": 0}, "on_each_pair's_order": {"agree": 6, "disagree": 0}, "mean_difference": 21.6, "mean_absolute_difference_as_percent_of_the_mean_size": 14.0, "mean_absolute_difference_in_changes_between_members_as_percent_of_their_mean_size": 11.9}}}, {"quantity": "the barrier on the lowest free path found, in meV per formula unit", "methods_and_checks": ["DFT, from structures that the learned potential PET-MAD proposed. Each semilocal functional has its own relaxations, and any other method is a single point on those of r²SCAN+rVV10. A film is a bulk cell, strained from its own composition's stress-free polar phase. A barrier is its top over the starting state, so it leaves out the larger climb from any lower structure on the way. On a free path the rows of atoms needn't reverse in step, so its barrier depends on the cell's size. The main method is r²SCAN+rVV10. The other methods have only the saddle that is highest in the main one. Barriers have no measured values. The nearest checks against measurements follow, for r²SCAN+rVV10. The steepest slope of a uniform reversal's energy against its polarisation, on the route where it's least, against the coercive fields along c of (111) HfO2 films with Ce, Y or Zr: 7.7 times as large on 5 values (mark 50%). This missed our marks. Films switch by nuclei and moving walls."], "members": [{"member": "Sr", "r²SCAN+rVV10": 29.6, "r²SCAN": 28.9, "PBEsol": 26.8, "LDA": 29.0, "HSE06": 30.0}, {"member": "Mg", "r²SCAN+rVV10": 41.5, "r²SCAN": 42.0, "PBEsol": 38.7, "LDA": 33.5, "HSE06": 39.1}, {"member": "Ca", "note": "Its own record lists a doubt. In PET-MAD the free path passes through a structure 38 meV per formula unit below both polar states. The barrier that is given counts from the start, and the climb out of that structure is larger.", "r²SCAN+rVV10": 31.0, "r²SCAN": 30.4, "PBEsol": 28.0, "LDA": 30.3, "HSE06": 31.7}, {"member": "Ba", "note": "Not every route had a reversed state to search towards.", "r²SCAN+rVV10": 25.4, "r²SCAN": 30.6, "PBEsol": 26.4, "LDA": 24.6, "HSE06": 31.7}], "agreement": {"all methods": {"on_each_member's_sign": {"agree": 4, "disagree": 0}, "on_each_pair's_order": {"agree": 3, "disagree": 0, "too_close_to_tell": 3}}, "r²SCAN against r²SCAN+rVV10": {"on_each_member's_sign": {"agree": 4, "disagree": 0}, "on_each_pair's_order": {"agree": 3, "disagree": 0, "too_close_to_tell": 3}, "mean_difference": 1.1, "mean_absolute_difference_as_percent_of_the_mean_size": 5.5, "mean_absolute_difference_in_changes_between_members_as_percent_of_their_mean_size": 37.8}, "PBEsol against r²SCAN+rVV10": {"on_each_member's_sign": {"agree": 4, "disagree": 0}, "on_each_pair's_order": {"agree": 3, "disagree": 0, "too_close_to_tell": 3}, "mean_difference": -1.9, "mean_absolute_difference_as_percent_of_the_mean_size": 7.5, "mean_absolute_difference_in_changes_between_members_as_percent_of_their_mean_size": 24.1}, "LDA against r²SCAN+rVV10": {"on_each_member's_sign": {"agree": 4, "disagree": 0}, "on_each_pair's_order": {"agree": 5, "disagree": 0, "too_close_to_tell": 1}, "mean_difference": -2.52, "mean_absolute_difference_as_percent_of_the_mean_size": 7.9, "mean_absolute_difference_in_changes_between_members_as_percent_of_their_mean_size": 44.9}, "HSE06 against r²SCAN+rVV10": {"on_each_member's_sign": {"agree": 4, "disagree": 0}, "on_each_pair's_order": {"agree": 3, "disagree": 0, "too_close_to_tell": 3}, "mean_difference": 1.25, "mean_absolute_difference_as_percent_of_the_mean_size": 7.7, "mean_absolute_difference_in_changes_between_members_as_percent_of_their_mean_size": 53.1}}}, {"quantity": "the polarisation that reverses by the tetragonal structure, in μC/cm²", "methods_and_checks": ["DFT, from structures that the learned potential PET-MAD proposed. Each semilocal functional has its own relaxations, and any other method is a single point on those of r²SCAN+rVV10. A film is a bulk cell, strained from its own composition's stress-free polar phase. The nearest checks against measurements follow, for r²SCAN+rVV10. The polarisation by the tetragonal route, against spontaneous ones inferred from Y-doped HfO2 films: 12% off on 3 values (mark 20%). This met our marks. That polarisation, against √3 times the remanent one of (111) HfO2 films with Ce, Y or Zr: 2.1 times as large on 5 values (mark 20%); the changes are 46% off; 2 of 2 go the right way. This missed our marks. A remanent value counts only the part of a film that is polar and switches."], "members": [{"member": "Sr", "r²SCAN+rVV10": 41.0, "r²SCAN": 39.4, "PBEsol": 41.4, "LDA": 43.5}, {"member": "Mg", "r²SCAN+rVV10": 46.5, "r²SCAN": 45.3, "PBEsol": 47.0, "LDA": 48.8}, {"member": "Ca", "r²SCAN+rVV10": 44.5, "r²SCAN": 43.2, "PBEsol": 45.1, "LDA": 47.1}, {"member": "Ba", "note": "No value, as the reversed state relaxed to a structure nearer to the tetragonal phase."}], "agreement": {"margin": 0.3, "all methods": {"on_each_member's_sign": {"agree": 3, "disagree": 0}, "on_each_pair's_order": {"agree": 3, "disagree": 0}}, "r²SCAN against r²SCAN+rVV10": {"on_each_member's_sign": {"agree": 3, "disagree": 0}, "on_each_pair's_order": {"agree": 3, "disagree": 0}, "mean_difference": -1.37, "mean_absolute_difference_as_percent_of_the_mean_size": 3.1, "mean_absolute_difference_in_changes_between_members_as_percent_of_their_mean_size": 7.3}, "PBEsol against r²SCAN+rVV10": {"on_each_member's_sign": {"agree": 3, "disagree": 0}, "on_each_pair's_order": {"agree": 3, "disagree": 0}, "mean_difference": 0.5, "mean_absolute_difference_as_percent_of_the_mean_size": 1.1, "mean_absolute_difference_in_changes_between_members_as_percent_of_their_mean_size": 3.6}, "LDA against r²SCAN+rVV10": {"on_each_member's_sign": {"agree": 3, "disagree": 0}, "on_each_pair's_order": {"agree": 3, "disagree": 0}, "mean_difference": 2.47, "mean_absolute_difference_as_percent_of_the_mean_size": 5.6, "mean_absolute_difference_in_changes_between_members_as_percent_of_their_mean_size": 5.5}}}, {"quantity": "the polarisation that reverses across the cation planes, in μC/cm²", "methods_and_checks": ["DFT, from structures that the learned potential PET-MAD proposed. Each semilocal functional has its own relaxations, and any other method is a single point on those of r²SCAN+rVV10. A film is a bulk cell, strained from its own composition's stress-free polar phase. The nearest checks against measurements follow, for r²SCAN+rVV10. The polarisation by the tetragonal route, against spontaneous ones inferred from Y-doped HfO2 films: 12% off on 3 values (mark 20%). This met our marks. That polarisation, against √3 times the remanent one of (111) HfO2 films with Ce, Y or Zr: 2.1 times as large on 5 values (mark 20%); the changes are 46% off; 2 of 2 go the right way. This missed our marks. A remanent value counts only the part of a film that is polar and switches."], "members": [{"member": "Sr", "r²SCAN+rVV10": 63.2, "r²SCAN": 64.4, "PBEsol": 63.3, "LDA": 63.0}, {"member": "Mg", "r²SCAN+rVV10": 69.4, "r²SCAN": 70.0, "PBEsol": 68.9, "LDA": 69.2}, {"member": "Ca", "r²SCAN+rVV10": 64.7, "r²SCAN": 65.6, "PBEsol": 64.5, "LDA": 64.4}, {"member": "Ba", "r²SCAN+rVV10": 61.1, "r²SCAN": 62.9, "PBEsol": 61.6, "LDA": 61.0}], "agreement": {"margin": 0.3, "all methods": {"on_each_member's_sign": {"agree": 4, "disagree": 0}, "on_each_pair's_order": {"agree": 6, "disagree": 0}}, "r²SCAN against r²SCAN+rVV10": {"on_each_member's_sign": {"agree": 4, "disagree": 0}, "on_each_pair's_order": {"agree": 6, "disagree": 0}, "mean_difference": 1.12, "mean_absolute_difference_as_percent_of_the_mean_size": 1.7, "mean_absolute_difference_in_changes_between_members_as_percent_of_their_mean_size": 14.8}, "PBEsol against r²SCAN+rVV10": {"on_each_member's_sign": {"agree": 4, "disagree": 0}, "on_each_pair's_order": {"agree": 6, "disagree": 0}, "mean_difference": -0.025, "mean_absolute_difference_as_percent_of_the_mean_size": 0.5, "mean_absolute_difference_in_changes_between_members_as_percent_of_their_mean_size": 12.5}, "LDA against r²SCAN+rVV10": {"on_each_member's_sign": {"agree": 4, "disagree": 0}, "on_each_pair's_order": {"agree": 6, "disagree": 0}, "mean_difference": -0.2, "mean_absolute_difference_as_percent_of_the_mean_size": 0.3, "mean_absolute_difference_in_changes_between_members_as_percent_of_their_mean_size": 2.3}}}]}